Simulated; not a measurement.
{"formula": "CaSbO2At", "space_group": "Cmcm", "property": "effective masses", "method": {"name": "r²SCAN without spin–orbit coupling or phonons, as the bare bands' conductivity masses, averaged over each edge's carriers at 300 K", "program": "The DFT code and BoltzTraP2 26.3.1", "known_error": "Without spin–orbit coupling, masses in compounds of Tl, Pb, Bi, Po or At can be far off, and in our tests on two lead chalcogenides were about four times the measured ones or more."}, "notes": ["A carrier's mass is the harmonic mean over directions.", "The distance to the next band is the least at one k-point, among the states within 0.1 eV of the edge.", "Spin–orbit coupling on its heavy atoms can change the masses markedly.", "Coordinates of k are in the reciprocal axes of the conventional cell.", "The remaining notes are on the crystal's structure and ground state.", "Nearly all the compounds of At from which the hull is built are copies of like elements' compounds, so a missing competing phase is likelier than usual.", "Spin–orbit coupling, left out unless a result names it, is strong in At. In our r²SCAN tests it raised four astatides' formation energies by 0.2 eV per At atom, lowered KAtF₄'s by as much, and narrowed the astatides' gaps by up to 0.9 eV.", "The gap in r²SCAN is typically 20 to 30% too narrow, by our tests.", "With spin–orbit coupling a gap in r²SCAN is usually too narrow, so it needn't be nearer the real one than the gap without."], "values": {"electron_mass_mₑ": 0.61, "electron_masses_by_direction_mₑ": {"along b": 0.57, "along c": 0.57, "along a": 0.7}, "electron_density_of_states_mass_mₑ": 0.91, "effective_density_of_conduction_states_at_300_K_per_cm3": 2.2e+19, "conduction_bottom_at": "near k = (0.2, 0, 0)", "distance_to_the_next_conduction_band_eV": 0.3, "hole_mass_mₑ": 0.6, "hole_masses_by_direction_mₑ": {"along a": 0.33, "along c": 0.5, "along b": 48}, "hole_density_of_states_mass_mₑ": 4.0, "effective_density_of_valence_states_at_300_K_per_cm3": 2e+20, "valence_top_at": "zone-boundary point k = (0.5, 0.5, 0.5)", "distance_to_the_next_valence_band_eV": 0.0}, "structure": {"cell": {"a": 5.716, "b": 13.608, "c": 5.517}, "sites": [["Ca", "4c", 0, 0.0855, 0.25], ["Sb", "4c", 0, 0.4299, 0.25], ["O", "8e", 0.2724, 0, 0], ["At", "4c", 0, 0.7608, 0.25]], "relaxed_in": "r²SCAN", "starting_structure": "a guess, made by putting other elements into another crystal's structure, with its cell estimated from like compounds, by learned potentials and a fit to DFT's volumes"}, "ground_state": {"method": "r²SCAN", "program": "dft", "energy_above_hull_meV_per_atom": 0, "magnetic_order": "none"}, "notes_on_the_results": {"notes": ["Two bands meet at the valence top, to within 5 meV."]}, "run_times": {"this_property": ["r²SCAN single point with band energies, 2 runs (10 atoms, 48 k-points): 9 s (bands at 1 k-point) and 20 s (bands at 58 k-points) on 4 vCPUs (Intel Xeon).", "r²SCAN single point with band energies, 5 runs (10 atoms, 48 k-points): from 16 s (bands at 268 k-points) to 31 s (bands at 320 k-points) on 16 vCPUs (Intel Xeon), summing to 1.8 min.", "BoltzTraP2, band interpolation and Boltzmann transport (10 atoms, 4 bands, 807 irreducible k-points): 22 s on 4 vCPUs (AMD EPYC).", "Together these used 32 vCPU-minutes."]}}